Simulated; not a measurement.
{"formula": "Y3TaO7", "space_group": "P-1", "property": "Seebeck coefficient against doping and temperature", "of": {"carriers": "electrons"}, "method": {"name": "Boltzmann equation at a constant relaxation time, on HSE06's bands with spin–orbit coupling, as our own script fitted them to its levels and r²SCAN's", "program": "The DFT code and BoltzTraP2 26.3.1", "known_error": "In our only tests with gaps over 1 eV in r²SCAN, on three oxides and TiCoSb, whose gaps reach 2.2 eV, it fell short of all 14 measured coefficients, typically by a third."}, "notes": ["BoltzTraP2 interpolated the bands from 290 k-points that symmetry leaves distinct, and misses further points near the edges by about 1 meV.", "Each mass is that of one parabolic band with as many electrons and the same conductivity or Seebeck coefficient.", "While one sign of carrier conducts, the coefficient depends on how the relaxation time changes with energy, and not on its length. The second set of values has scattering in proportion to the density of states, which in doped crystals missed measurements by more, nearly always falling short, and sometimes had the wrong sign.", "The highest power factor is sought among the dopings of 10¹⁷ to 10²¹ per cm³ that give the coefficient the carriers' own sign, and leave the Fermi level within 0.5 eV of the gap.", "Doping only moves the Fermi level in the static crystal's bands, which is crude at 10²¹ per cm³. Phonon drag and polarons are left out, and whether the crystal can be so doped or so heated isn't calculated.", "The remaining notes are on the crystal's structure and ground state.", "In a wide-gap oxide of Ti, V, Nb, Ta, Mo or W, the gap in r²SCAN is typically 0 to 15% below the measured edge of absorption, by our tests."], "caution": "Some of these results are doubtful; see the notes after them.", "structure": {"cell": {"a": 6.335, "b": 6.447, "c": 7.539, "alpha": 73.19, "beta": 89.79, "gamma": 82.39}, "sites": [["Y", "2i", 0.2633, 0.4634, 0.3838], ["Y", "2i", 0.2643, 0.4576, 0.8904], ["Y", "2i", 0.4555, 0.9927, 0.75], ["Ta", "1a", 0, 0, 0], ["Ta", "1b", 0, 0, 0.5], ["O", "2i", 0.0751, 0.6689, 0.1045], ["O", "2i", 0.079, 0.6768, 0.5542], ["O", "2i", 0.0863, 0.9599, 0.7607], ["O", "2i", 0.2906, 0.068, 0.0174], ["O", "2i", 0.2911, 0.0704, 0.4492], ["O", "2i", 0.443, 0.3474, 0.6647], ["O", "2i", 0.4602, 0.3612, 0.1595]], "relaxed_in": "r²SCAN", "starting_structure": "a guess, made by putting other elements into another crystal's structure, and relaxing or resizing it with learned potentials"}, "values": {"net_doping_per_cm3": [1e+18, 1e+19, 1e+20, 1e+21], "seebeck_coefficient_microvolt_per_K": {"300 K": [-638, -440, -242, -68], "600 K": [-704, -505, -307, -118], "900 K": [-742, -544, -346, -153]}, "seebeck_coefficient_with_scattering_by_density_of_states_microvolt_per_K": {"300 K": [-618, -420, -224, -46], "600 K": [-680, -481, -283, -94], "900 K": [-715, -517, -319, -125]}, "seebeck_coefficient_by_axis_microvolt_per_K": {"best conducting": {"300 K": [-642, -444, -247, -74], "600 K": [-712, -513, -316, -128], "900 K": [-751, -553, -355, -161]}, "second": {"300 K": [-626, -428, -230, -43], "600 K": [-675, -477, -278, -76], "900 K": [-704, -505, -306, -106]}, "third": {"300 K": [-635, -438, -250, -114], "600 K": [-750, -552, -356, -171], "900 K": [-800, -601, -404, -208]}}, "conductivity_over_relaxation_time_1e18_per_ohm_m_s": {"300 K": [0.015, 0.15, 1.5, 13], "600 K": [0.013, 0.13, 1.3, 12], "900 K": [0.012, 0.12, 1.2, 11]}, "conductivity_over_relaxation_time_by_axis_1e18_per_ohm_m_s": {"best conducting": {"300 K": [0.032, 0.32, 3.2, 30], "600 K": [0.03, 0.3, 3.0, 28], "900 K": [0.028, 0.28, 2.8, 26]}, "second": {"300 K": [0.012, 0.12, 1.2, 8.6], "600 K": [0.0094, 0.094, 0.91, 6.7], "900 K": [0.0071, 0.071, 0.69, 5.3]}, "third": {"300 K": [0.00028, 0.0028, 0.027, 0.32], "600 K": [0.00031, 0.0031, 0.031, 0.36], "900 K": [0.00035, 0.0035, 0.036, 0.39]}}, "fermi_level_above_the_conduction_band_bottom_eV": {"300 K": [-0.13, -0.08, -0.01, 0.11], "600 K": [-0.32, -0.2, -0.07, 0.09], "900 K": [-0.52, -0.34, -0.15, 0.06]}, "conductivity_mass_in_electron_masses": {"300 K": [1.9, 1.9, 1.9, 2.2], "600 K": [2.1, 2.1, 2.1, 2.4], "900 K": [2.4, 2.4, 2.4, 2.6]}, "seebeck_mass_in_electron_masses": {"300 K": [3.1, 3.1, 3.0, 2.3], "600 K": [2.5, 2.5, 2.5, 2.2], "900 K": [2.3, 2.3, 2.3, 2.1]}, "highest_power_factor_over_relaxation_time_1e10_W_per_m_K2_s": {"300 K": 10, "600 K": 19, "900 K": 25}, "doping_at_that_power_factor_per_cm3": {"300 K": 2e+20, "600 K": 5e+20, "900 K": 7e+20}, "seebeck_coefficient_at_that_power_factor_microvolt_per_K": {"300 K": -168, "600 K": -172, "900 K": -177}, "gap_of_these_bands_eV": 5.19}, "ground_state": {"method": "r²SCAN", "program": "dft", "energy_above_hull_meV_per_atom": 0, "magnetic_order": "none"}, "notes_on_the_results": {"notes": ["The bands are r²SCAN's, corrected by a fit to HSE06's own levels at 40 k-points. Near the edges the fit misses a point that is left out of it by about 2 meV, on average.", "The bands have a gap of 5.19 eV, against a gap of 4.09 eV in r²SCAN with spin–orbit coupling.", "Within 0.3 eV of their bottom, the conduction bands have minima at the zone-boundary point k = (0.5, 0, 0) (one valley) and at Γ (one valley, 0.26 eV higher). Here k is in the reciprocal axes of the conventional cell. Valleys with a barrier of under 15 meV between them count as one.", "The values without an axis are for grains of all orientations side by side. In so low a symmetry the axes are the conductivity's principal ones, which are found anew at each doping and temperature. It can conduct under 5% as well along the third as it does at best, so the coefficient there is of little use."]}, "run_times": {"this_property": ["r²SCAN+SOC single point with band energies, 5 runs (22 atoms, 36 k-points): from 16 s (bands at 10 k-points) to 58 s (bands at 86 k-points) on 16 vCPUs (AMD EPYC), summing to 3.7 min.", "Gaussian-process model of a hybrid's correction to the bands, 3 runs: 2 to 4 s each on 4 vCPUs (Intel Xeon), summing to 8 s.", "HSE06+SOC single point with band energies, 4 runs (22 atoms, 18 k-points, light settings): from 56 s (bands at 6 k-points) to 77 s (bands at 9 k-points) on 32 vCPUs, summing to 4.5 min.", "BoltzTraP2, band interpolation and Boltzmann transport (22 atoms, 19 bands, 290 irreducible k-points): 5 s on 4 vCPUs (Intel Xeon).", "BoltzTraP2, band interpolation and search for valleys (22 atoms, 19 bands, 290 irreducible k-points): 2 s on 4 vCPUs (Intel Xeon).", "Together these used 3.4 vCPU-hours."]}}